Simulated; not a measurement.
{"formula": "WMnB", "space_group": "Pnma", "property": "orbital make-up of the electronic states", "method": {"name": "r²SCAN, with Löwdin's projections of the states", "program": "our DFT code", "known_error": "In our tests on 61 crystals, our DFT code and VASP agreed within 0.05 eV on a centre and 1 point on a share nine times in ten, but another choice of orbitals often changes a share by 10 to 60% of itself, and typically moves a centre by 0.1 eV, or by 0.3 for an early metal's d and 0.7 for a metal's p."}, "notes": ["Our DFT code projects the states on free atoms' orbitals, made orthogonal by Löwdin's method, and our own script averages over energy, so counts and shares are approximate.", "A shell's centre is the mean energy of the middle 80% of its filled states, over all its element's atoms, and its marks are the means around their 10% and 90% points. Its count includes its share of the bonds, so a formally empty shell has one too.", "Energies are from the Fermi level, and states are counted down to −12 eV, or −17 for W 5d and B 2p. A shell may have gaps between its marks, so its centre is a mean and needn't be a level. Weight in a distant band can pull a mark far out, and the centre too.", "Densities of states are of both spins, and are converged to about 5%, except beside narrow peaks and in dips. Those at the Fermi level are averaged over about 0.1 eV, so beside a steep edge they take in its tail.", "The rest of the states lies in shells that aren't named, such as most elements' outer s, or in no orbital, as between the atoms. Most metals' empty p shells aren't projected on, so their neighbours' counts and shares take in part of that weight.", "These states are calculated without spin–orbit coupling, which would split W 5d.", "The remaining notes are on the crystal's structure and ground state.", "r²SCAN can give a metal moments that are too large, or that the real one lacks, and can choose the wrong order."], "caution": "The crystal's structure or ground state is in some doubt; see the notes after the results.", "structure": {"cell": {"a": 5.826, "b": 3.157, "c": 6.937}, "sites": [["W", "4c", 0.0313, 0.25, 0.1727], ["Mn", "4c", 0.1418, 0.25, 0.5582], ["B", "4c", 0.2646, 0.25, 0.8648]], "relaxed_in": "r²SCAN", "starting_structure": "a calculated one from the Alexandria database"}, "values": {"filled_shells": {"W 5d": {"electrons_per_atom": 4.9, "centre_eV": -3.56, "lower_mark_eV": -7.2, "upper_mark_eV": -1.0}, "Mn 3d": {"electrons_per_atom": 5.8, "centre_eV": -2.5, "lower_mark_eV": -5.3, "upper_mark_eV": -0.7}, "B 2p": {"electrons_per_atom": 2.7, "centre_eV": -4.34, "lower_mark_eV": -6.9, "upper_mark_eV": -1.9}}, "states_at_the_fermi_level_per_eV_per_atom": 0.3, "mean_states_per_eV_per_atom_in_ranges_from_the_fermi_level": {"−1.5 to 0 eV": 0.69, "−0.3 to 0 eV": 0.39, "0 to 0.3 eV": 0.27, "0 to 1.5 eV": 0.53}, "shares_at_the_fermi_level_percent": {"Mn 3d": 51, "W 5d": 35, "B 2p": 9, "the rest": 5}, "states_at_the_fermi_level_per_eV_per_atom_of_its_element": {"W 5d": 0.32, "Mn 3d": 0.47, "B 2p": 0.08}}, "ground_state": {"method": "r²SCAN", "program": "our DFT code", "energy_above_hull_meV_per_atom": 4, "magnetic_order": "ferromagnetic"}, "notes_on_the_results": {"notes": ["Within 1.5 eV of the Fermi level the density of states, per eV and atom and averaged over about 0.1 eV, is highest (1.08) at −1.30 eV. It stays above half of that from −1.83 to −0.48 eV, which reaches beyond those 1.5 eV. Within 1.5 eV of the Fermi level it is lowest (0.26) at +0.10 eV.", "The remaining notes are on the crystal's structure and ground state.", "Learned potentials relaxed some other structures of this formula and put them higher, and DFT didn't calculate them, so one may still be lower."]}, "run_times": {"this_property": ["Our DFT code, r²SCAN single point with density of states (12 atoms, 330 k-points, 2,310-point k-mesh for the density of states, spin-polarised): 51 s on 16 vCPUs (AMD EPYC)."]}}